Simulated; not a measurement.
{"formula": "CuHgSeBr", "space_group": "Pmma", "property": "point defect", "of": {"defect": "La on Hg's site", "site": ["Hg", "2b", 0, 0.5, 0]}, "method": {"name": "r²SCAN+rVV10 supercell at one k-point, searched from several starting structures in PBEsol, corrected for its size, and set against HSE06's band edges", "program": "VASP 6.6.1, with our DFT code for the band edges and the permittivity, and pydefect 0.10.1 for the correction"}, "notes": ["The remaining notes are on the crystal's structure and ground state.", "r²SCAN binds monovalent Cu in halides too weakly against divalent Cu and the metal, by 0.3 to 0.5 eV for each Cu atom in our tests against measurement. So it makes the real CuCl, CuBr and CuI unstable, and halides with less Cu too stable.", "r²SCAN+rVV10 puts Cu's and Ag's filled d levels too high, so such a compound's gap is typically 0.6 to 1.1 eV too narrow, and can close."], "caution": "Some of these results are doubtful; see the notes after them.", "structure": {"cell": {"a": 9.883, "b": 4.264, "c": 9.631}, "sites": [["Cu", "4i", 0.1109, 0, 0.279], ["Hg", "2b", 0, 0.5, 0], ["Hg", "2f", 0.25, 0.5, 0.7152], ["Se", "4j", -0.004, 0.5, 0.7399], ["Br", "2e", 0.25, 0, 0.0486], ["Br", "2e", 0.25, 0, 0.4878]], "relaxed_in": "r²SCAN+rVV10", "starting_structure": "a measured one from the Crystallography Open Database"}, "values": {"stable_charges": null, "transition_levels": null, "formation_energy_with_fermi_level_at_valence_band_top_eV": null, "formation_energy_with_fermi_level_in_mid_gap_eV": null}, "ground_state": {"method": "r²SCAN+rVV10", "program": "our DFT code", "energy_above_hull_meV_per_atom": 23, "magnetic_order": "none"}, "notes_on_the_results": {"notes": ["Charges from +1 to −1 were calculated, in a supercell of 48 atoms whose images lie 9.6 Å apart. There, at one mean-value k-point, away from Γ, VASP relaxed ten defect structures with PBEsol, and then, with r²SCAN+rVV10, the best at each charge that the defect held. A relaxation stops, often at its first step in the second functional, once it is predicted to gain under 4 meV more in the first or 8 meV in the second, and that gain is counted. One that runs out of steps may have up to 50 meV left. The size correction (after Kumagai and Oba) uses a static permittivity of 9.1 to 13.5 by axis. Of two sites it is on the one that is lowest at a charge of +1, by 0.87 eV in PBEsol. Its other charges were started only there, and on another site its levels may differ.", "The band edges are HSE06's, by our DFT code, 1.8 eV apart. Aligned by the mean electrostatic potential, HSE06's valence-band top lies 0.74 eV below r²SCAN+rVV10's, and its conduction-band bottom 0.21 eV above r²SCAN+rVV10's, whose gap is 0.86 eV with the supercell's settings. These values leave out spin–orbit coupling, which hardly changes the ground state's gap. Unless it is said below, a deep level stays put while those edges move, so its depth changes by that edge's shift.", "The defect's levels aren't settled, since at a charge of +1 and −1 the whole cell rearranged. Started from the same rearrangement, the perfect supercell gains nothing that matters in PBEsol, so the rearrangement is the defect's own, and reaches too far for this cell.", "These further numbers aren't settled. States at a charge of +1 and −1 aren't counted, since the whole cell rearranged. If they are counted, then by r²SCAN+rVV10's own states, at +1 and −1, (+1/−1) lies 0.22 eV below the conduction-band bottom. The formation energy in mid-gap is then 1.85 eV, under the conditions of growth that favour the defect most."], "on_the_method": {"known_error": "Twenty donors' levels were 0.15 eV from measured ones on average, but the seven deeper than 0.1 eV were 0.4 off and the worst 1.4; formation energies were 0.5 eV off for Schottky and Frenkel pairs, nearly all in halides, and a like calculation of neutral oxygen vacancies was 0.8 eV off."}}, "run_times": {"this_property": ["Our DFT code, r²SCAN single point, 2 runs (16 atoms): 16 s (24 k-points) and 31 s (108 k-points) on 4 vCPUs (AMD EPYC).", "Our DFT code, r²SCAN single point with band energies (16 atoms, 72 k-points, bands at 81 k-points): 34 s on 16 vCPUs (AMD EPYC).", "Our DFT code, r²SCAN single point with band energies (16 atoms, 72 k-points, bands at 4 k-points): 26 s on 4 vCPUs (AMD EPYC).", "Our DFT code, HSE06 single point with band energies (16 atoms, 63 k-points, bands at 2 k-points): 2.1 min on 32 vCPUs (AMD EPYC).", "Our DFT code, r²SCAN single point with band energies (16 atoms, 63 k-points, bands at 4 k-points): 15 s on 4 vCPUs (AMD EPYC).", "Our DFT code, r²SCAN DFPT Γ-point phonons, permittivity and Born charges with their ground state (16 atoms, 72 k-points, further k-points of its own for the field's response): 3.1 min on 16 vCPUs (AMD EPYC).", "pydefect, finite-size charge corrections, 11 runs: 2 to 3 s each on 4 vCPUs (AMD EPYC), summing to 28 s.", "Its runs, timed or not, include those on the perfect crystal, and any on an element, but not those behind its hull of competing phases."]}}